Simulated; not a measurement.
{"formula": "NbIr3Ga2", "space_group": "P4/mmm", "property": "optical response and colour of a metal", "method": {"name": "r²SCAN", "program": "dft", "known_error": "In our tests on 21 metals, its reflectance near 633 nm missed the measured one by 4 percentage points in the median, but by 19 to 28 in copper, TiN and AuAl₂, and in an earlier test by 38 in VN."}, "notes": ["The spectrum is that of independent particles, without local fields or spin–orbit coupling. The free electrons' damping isn't calculated, but taken as 0.1 eV. The transitions between bands are smeared by 0.1 eV, and their lifetimes, which would smooth peaks and dips, are left out.", "A reflectance is a flat surface's at normal incidence, and the colour is that of its mirror reflection in daylight. They and ε are means over polarisations. The film is free-standing and has that mean ε, and the sunlight is AM1.5G. The sphere is far smaller than the wavelength, and a value for a range is a mean over photon energy. The dip is the lowest clear local minimum from 390 to 750 nm, and its place is only rough.", "The lowest plasmon is taken as the first energy at which ε₁ rises through zero with an ε₂ under 2, or under 5 if that zero is sharp. The strongest peak of energy loss can lie far higher. Over 8 eV ε₁ often grazes zero, so the plasmon can be many eV wide, and another zero could have counted. Its energy hasn't been tested against measurement."], "values": {"unscreened_plasma_energy_of_free_electrons_eV": 6.09, "least_unscreened_plasma_energy_over_polarisations_eV": 6.0, "polarisation_of_plasmon_and_onset": "none, as they are those of the mean ε", "lowest_plasmon_eV": 22.78, "interband_onset_eV": null, "reflectance_percent": {"450 nm": 45, "550 nm": 57, "633 nm": 53, "650 nm": 53}, "permittivity_at_633_nm": {"ε1": 8.1, "ε2": 25}, "dip_in_reflectance": {"wavelength_nm": 440, "reflectance_percent": 45}, "interband_ε2": {"0.5 eV": 18, "0.75 eV": 13, "1 eV": 9.1, "1.25 eV": 9.1, "1.5 eV": 16, "2 eV": 24, "3 eV": 16, "5 eV": 11}, "colour_CIELAB": {"L*": 79, "a*": -5, "b*": 9, "C*": 10}, "sunlight_absorbed_by_an_opaque_piece_percent": 44, "daylight_through_a_10_nm_film_percent": 19, "width_of_hyperbolic_range_eV": 0.0, "absorption_of_a_small_sphere_in_water_um2_per_um3": {"400 to 700 nm": 12, "700 to 1350 nm": 6.9}, "mean_interband_ε2_from_800_to_2500_nm": 12}, "structure": {"cell": {"a": 2.922, "c": 10.167}, "sites": [["Nb", "1a", 0, 0, 0], ["Ir", "1d", 0.5, 0.5, 0.5], ["Ir", "2h", 0.5, 0.5, 0.1887], ["Ga", "2g", 0, 0, 0.3424]], "relaxed_in": "r²SCAN", "starting_structure": "a calculated one from the Alexandria database"}, "ground_state": {"method": "r²SCAN", "program": "dft", "energy_above_hull_meV_per_atom": 39, "magnetic_order": "none"}, "notes_on_the_results": {"notes": ["The free electrons' plasma energy is 6.09 eV (6.1 across c and 6.0 along c). The mean ε₁ first rises through zero at 1.22 eV, but with an ε₂ of 11 that is too damped to count as a plasmon. The lowest zero that is sharp, or has little loss, is the plasmon at 22.78 eV.", "Up to 8 eV, the mean ε₂ of the transitions between bands has local peaks of 25 at 2.1 eV and 17 at 3.3 eV. It is already over 1 at 0.3 eV, the lowest energy that is looked at, so no onset is given. A clear window, in which it stays under 1 just above the plasmon, is looked for only where the plasmon lies under 5 eV.", "At 633 nm, by axis, ε is 12 + 21i across c and 0.14 + 32i along c. Depending on the polarisation, it reflects 49% across c and 61% along c, a contrast of 12 points.", "Between 0.5 and 5 eV, a small sphere of it in water absorbs with its most prominent peak at 1.18 eV, where its cross-section for each volume is 12 μm² per μm³ and ε is −4.1 + 9.7i for the polarisation that absorbs most. By 5 eV that cross-section has risen further, to 47. The sphere's plasmon needs ε₁ near −3.5 and a small ε₂.", "From 4.53 eV to 5.40 eV, ε₁ is negative for one polarisation and positive for another, and that is the widest of several such stretches. But to count as hyperbolic it has to be larger in size than ε₂ in both, and no such range is 0.05 eV wide. Within that stretch it comes nearest at 4.88 eV, where ε is −2.4 + 10i across c and 2.4 + 12i along c."]}, "run_times": {"this_property": ["r²SCAN single point with independent-particle optics (6 atoms, 726 k-points, 363-point k-mesh for the optics, 94 bands, k·p interpolation between the k-points): 52 s on 4 vCPUs (AMD EPYC)."]}}